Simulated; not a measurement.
{"formula": "BiMnO3", "space_group": "Cc", "property": "Bader charges", "method": {"name": "r²SCAN+U (U = 1.7 eV on Mn), with Bader's analysis of the density", "program": "our DFT code", "known_error": "In our tests on over 100 crystals, our DFT code's and VASP's mean charges of an element differed by 0.01 e in the median, and by about 0.3 e at most, in perchlorates, where our DFT code's match a calculation with all the electrons."}, "notes": ["A Bader charge is not an oxidation state: in a salt it's usually smaller, and in an alloy it also counts how the atoms share the space.", "Our own script averages the atoms' charges, and gives any maximum of the density on a bond between two like atoms of a non-metal or metalloid to those atoms.", "Electrons between the atoms, as in an electride, count as an atom's unless the density has a maximum there.", "The values leave out spin–orbit coupling.", "The remaining notes are on the crystal's structure and ground state.", "A crystal with this formula and space group has been made, but this one began from another, predicted structure, and needn't have the same arrangement of atoms.", "r²SCAN+U can choose the wrong magnetic order, or give one to a crystal that really has none."], "caution": "The crystal's structure or ground state is in some doubt; see the notes after the results.", "values": {"mean_charges_e": {"Bi": 1.94, "Mn": 1.81, "O": -1.25}, "mean_basin_volumes_Å3": {"Bi": 17.7, "Mn": 7.8, "O": 12.2}}, "structure": {"cell": {"a": 9.673, "b": 5.57, "c": 5.66, "beta": 125.42}, "sites": [["Bi", "4a", 0, 0.249, 0], ["Mn", "4a", 0.2195, 0.2502, 0.6551], ["O", "4a", 0.1712, 0.0114, 0.8762], ["O", "4a", 0.237, 0.4616, 0.3632], ["O", "4a", 0.4669, 0.1846, 0.8668]], "relaxed_in": "r²SCAN+U (U = 1.7 eV on Mn)", "starting_structure": "a calculated one from the Alexandria database"}, "ground_state": {"method": "r²SCAN+U", "program": "our DFT code", "energy_above_hull_meV_per_atom": 28, "magnetic_order": "ferromagnetic", "kind_of_order_is_decided_in_this_method": false}, "notes_on_the_results": {"notes": ["The remaining notes are on the crystal's structure and ground state.", "Another structure of this formula, one from the Materials Project in space group C2/c, lies 6 meV per atom below the crystal.", "The crystal comes out as a metal with its U, which suits insulators: a U favours moments, and an order of charges or orbitals that would open a gap can be missed."]}, "run_times": {"this_property": ["Our DFT code, r²SCAN+U single point with Bader charges (10 atoms, 9×9×9 k-mesh, spin-polarised): 89 s on 16 vCPUs (Intel Xeon)."]}}